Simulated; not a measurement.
{"title": "Dissociative adsorption, on bare Si(100), with buckled dimers (p(2×2)): TaCl₅ dissociates at its bond to Cl", "sort": "dissociative adsorption", "process": "Steps of this sort occur in chemical vapour and atomic layer deposition. These molecules and this surface are one of many combinations that were calculated for comparison, and need not be a working process.", "equation": "TaCl₅ → TaCl₄* + Cl*", "notation": "A star marks what is bound to the surface.", "surface": "bare Si(100), with buckled dimers (p(2×2))", "molecules": ["TaCl₅, tantalum pentachloride"], "series": [{"series": "on several surfaces: TaCl₅ dissociates at its bond to Cl", "what_changes": "the surface", "here": "bare Si(100), with buckled dimers (p(2×2))"}, {"series": "on bare Si(100), with buckled dimers (p(2×2)): MCl₅ dissociates at its bond to Cl", "what_changes": "the central atom M", "here": "Ta"}, {"series": "on bare Si(100), with buckled dimers (p(2×2)): TaL₅ dissociates at its bond to L", "what_changes": "the ligand L", "here": "Cl"}], "method": {"slab": "The slab was cut from the bulk crystal, with 7 atomic layers and an H-capped back. The lowest 2 layers and their H are held. The cell has r²SCAN+rVV10's own lattice constants. The p(2×2) buckling stands in for the real face's closely related c(4×2). For this record DFT relaxed all but the 32 held atoms of the slab's 72 (Si₅₆H₁₆), in a periodic cell of 10.87 by 10.87 Å at 90° (1.18 nm²) that is 27.5 Å high. Any DFT that went into making the slab beforehand, as for its lattice constants, was done in our DFT code, another plane-wave PAW code.", "dft": "Plane-wave PAW DFT in VASP 6.6.1, with a cutoff of 500 eV, a 2×2 mesh of k-points shifted from Γ by 0.5 and 0.5 of a step, Gaussian smearing of 0.01 eV and a dipole correction. Each gas is one molecule in a box, at the same cutoff. The PAW datasets are VASP's Cl_h, H_GW, Si and Ta_sv_GW, whose projectors are applied in real space on slabs. Structures were converged on r²SCAN+rVV10's own forces, to 0.03 eV/Å unless a doubt says otherwise, by our optimiser, in which a learned potential only chooses the next point. Each energy is then a single point from a fresh start, with its total moment held at a whole number. Where a closed shell on a slab had orbitals that polarise easily, or a narrow gap, a start with opposed moments was tried too, and a triplet if that won, if the gap was narrow or, in r²SCAN+rVV10, if one atom had filled and empty levels close together. A molecule with a small gap was tried at other total moments. Other methods began from r²SCAN+rVV10's moments, and on a slab kept an open shell's total. The lowest state is given, and that search can miss a lower one. The values in HSE06-D3(BJ), rev-vdW-DF2 and RPBE are such single points on r²SCAN+rVV10's structures, and not those methods' own minima or saddles. RPBE has no dispersion term, so can put a state that dispersion binds, as it does a large adsorbed molecule, far too high. Short launches in RPBE start each run, seed its spins, and print the charges of r²SCAN+rVV10's orbitals, which they then hold still. Their energies and forces, of which VASP can warn, aren't used.", "search": "Paths were searched with the potential PET-MAD (PET-MAD-S 1.6, learned from r²SCAN without spin), with D3(BJ) added. From 8 choices of reacting atoms it relaxed 160 poses with the bonds half made, tried to climb from 23 of them to saddles, and drove the bonds from 20 other starts, and found 4 paths, repeats included. The choices were of these sorts: with the molecule's Ta brought to a Si atom bonded to three Si, and its Cl to a Si atom bonded to three Si, across the bond between those; with the molecule's Ta brought to a Si atom bonded to three Si, and its Cl to a Si atom bonded to three Si. A second learned potential made 141 further searches for saddles and relaxed 200 poses of the adsorbed gas. One of the lowest paths was then tried in DFT. A lower path, or another reaction altogether, may exist. Any barrier between the gas and the path's start wasn't searched for in DFT.", "zero_point_terms": "They are harmonic, from the vibrations of 12 atoms at and around the reacting bonds, with all the others held. Each is for r²SCAN+rVV10's own states, and needn't suit a method whose value is between others. DFT's are from central differences of 0.03 Å, which soften the turning of an X–H, so that a free H₂'s or HF's reads up to about 200i cm⁻¹. "}, "known_errors": ["This sort of step missed our check against measurements. Against 2 measured activation energies of water's and methanol's sticking on Si(001), with zero-point terms added, r²SCAN+rVV10 was off by 0.45 eV on average (123% of their mean size), and too low in each. On the same structures the error was 0.27 eV (74%) in HSE06-D3(BJ), 0.33 eV (92%) in rev-vdW-DF2, 0.15 eV (40%) in RPBE. An apparent activation energy of sticking is only a rough measure of the saddle's energy from the gas. No precursor was checked. These checks, and any counts of repeated searches, are from calculations in our DFT code, another code. On our DFT code's structures for 81 cases, VASP's barriers and energies differed from that code's by a mean 0.016 eV in r²SCAN+rVV10 (1.4% of their mean size), by 0.009 eV or less in HSE06-D3(BJ) and RPBE (under 1%), and by 0.031 eV in rev-vdW-DF2 (3%). In the 38 quickest of 64 cases that were repeated whole, r²SCAN+rVV10's values differed by a median 0.013 eV (1%). But three of those searches ended with another path or site, and had values up to fourfold, or 1.5 eV, apart.", "In 97 random steps of this kind, searched with one potential, a second search with twice the tries found a path more than 0.1 eV lower, or one with no barrier, in 16, where barriers averaged 0.9 eV. Three slower ones hadn't ended, and neither search can find a mechanism that wasn't among its routes.", "In our DFT code, a finer k-mesh moved barriers and reaction energies by under 0.01 eV on average (under 1%), and by 0.17 eV at most.", "Energies are electronic ones, extrapolated to no smearing, with no zero-point, thermal or entropy terms and no spin–orbit coupling. They hold for this slab and coverage, and the slab's size wasn't varied for this case."], "doubts": ["Some of these results are doubtful; see the notes after them."], "reacting_bonds": {"site_and_mechanism": "with the molecule's Ta brought to a Si atom bonded to three Si, and its Cl to a Si atom bonded to three Si, across the bond between those", "bonds_to_form": ["Ta73–Si50", "Cl74–Si53"], "bonds_to_break": ["Ta73–Cl74"], "bonds_free_to_break_or_stay": ["Si50–Si53"]}, "outcome": "No barrier was found along this path. DFT followed it downhill to the reacted state. It starts 0.29 eV below the reactants apart, with the gas's nearest atom 4.0 Å from one of the surface's. That took a rough scan of the bonds' lengths out of a shallow minimum, which rose by no more than 0.04 eV. The gas can also stay whole, as the adsorbed complex, and the barrier from that is unknown.", "values": [{"quantity": "barrier from the path's start to its end", "definition": "No saddle was found, in r²SCAN+rVV10. The other methods didn't test that.", "eV": {"r²SCAN+rVV10": 0.0}}, {"quantity": "adsorption energy", "definition": "The energy of the adsorbed complex less that of the reactants apart. It's negative where the gas binds, before it reacts. Only places near the reacting sites were searched.", "eV": {"r²SCAN+rVV10": -1.3, "HSE06-D3(BJ)": -1.55, "rev-vdW-DF2": -1.3, "RPBE": 0.02}, "agreement": "The slab's 3 methods with dispersion agree on the sign, and span 0.25 eV, or 19% of r²SCAN+rVV10's value.", "zero_point_term_to_add_eV": {"r²SCAN+rVV10": 0.01}}, {"quantity": "reaction energy", "definition": "The energy of the path's end less that of the reactants apart. It's negative where the step releases energy. The product is the minimum in which this path ends, and may not be the lowest.", "eV": {"r²SCAN+rVV10": -2.41, "HSE06-D3(BJ)": -2.67, "rev-vdW-DF2": -2.26, "RPBE": -1.06}, "agreement": "The slab's 3 methods with dispersion agree on the sign, and span 0.41 eV, or 17% of r²SCAN+rVV10's value. RPBE, without dispersion, has the same sign as r²SCAN+rVV10.", "zero_point_term_to_add_eV": {"r²SCAN+rVV10": 0.03}}, {"quantity": "reaction energy to the lowest product found", "definition": "The same equation's energy, to the lowest product of a separate search over sites and conformers, which a learned potential proposed and DFT relaxed. No path to that product was calculated. This case's series take this value. Its route or site, before it relaxed: with the molecule's Ta brought to a Si atom bonded to three Si, and its Cl to a Si atom bonded to three Si, across the bond between those. In it Si50 is bonded to Si41, Si42, Si53 and Ta73; Si53 is bonded to Cl74, Si44, Si45 and Si50; Ta73 is bonded to Cl76, Cl77, Cl78, Si50, Cl75 and Si42; Cl74 is bonded to Si53. It's the lower of the two in r²SCAN+rVV10, but in RPBE the product of the plain reaction energy lies lower.", "eV": {"r²SCAN+rVV10": -2.46, "HSE06-D3(BJ)": -2.8, "rev-vdW-DF2": -2.33, "RPBE": -0.91}, "agreement": "The slab's 3 methods with dispersion agree on the sign, and span 0.47 eV, or 19% of r²SCAN+rVV10's value. RPBE, without dispersion, has the same sign as r²SCAN+rVV10."}], "notes": ["HSE06-D3(BJ)'s values, and any that build on them, are less sure for the path's end, where r²SCAN+rVV10's gap is under 0.3 eV, since exact exchange on so few k-points can open a false gap.", "HSE06-D3(BJ)'s exact exchange is on VASP's coarser grid (PRECFOCK = Fast). "], "states": {"about": "All of these are r²SCAN+rVV10's, unless a key names another method. An atom's number is its place in the cell, and a bonded neighbour is any atom within about 1.3 times the sum of the covalent radii, which at a saddle can be a mere contact. Energies count from the surface before the step, with any arriving gas far away. A slab's gap and edges are those of the whole thin slab at its k-points, surface states and underside included, so they aren't the material's own. Those points omit Γ, so they can overstate even the slab's gap, and serve only to compare states. Where a molecule has no bound empty level, its LUMO is a state of its box. The dipole is the whole cell's, and is positive where its positive end is on top. Bader's charges are left out where their basins were doubtful, and on a slab with covalent bonds between like atoms, where their signs can mislead. Hirshfeld's are on another scale, and are usually several times smaller. ", "in_order": [{"state": "the surface before the step", "is": "a minimum", "lengths_Å": {"Si50–Si53": 2.34}, "bonded_neighbours_Å": {"Si50": "Si53 2.34, Si42 2.38, Si41 2.38", "Si53": "Si44 2.33, Si45 2.33, Si50 2.34"}, "hirshfeld_charges_e": {"Si50": -0.08, "Si53": 0.1}, "gap_eV": {"r²SCAN+rVV10": 0.44, "HSE06-D3(BJ)": 0.8}, "band_edges_from_the_vacuum_eV": {"r²SCAN+rVV10": {"highest_filled": -5.35, "lowest_empty": -4.9}, "HSE06-D3(BJ)": {"highest_filled": -5.5, "lowest_empty": -4.7}}, "dipole_e_Å": -0.22}, {"state": "the arriving gas", "is": "a molecule of TaCl₅", "lengths_Å": {"Ta73–Cl74": 2.27}, "bonded_neighbours_Å": {"Ta73": "Cl76 2.27, Cl75 2.27, Cl74 2.27, Cl78 2.32, Cl77 2.32", "Cl74": "Ta73 2.27"}, "hirshfeld_charges_e": {"Cl74": -0.14}, "homo_lumo_gap_eV": {"r²SCAN+rVV10": 3.79, "HSE06-D3(BJ)": 4.65}}, {"state": "the adsorbed complex", "is": "a minimum off the path, the lowest that was found with the gas whole and none of the step's bonds parted, which may lie at another site", "energy_eV": -1.3, "lengths_Å": {"Ta73–Cl74": 2.3, "Ta73–Si49": 2.75, "Cl76–Si49": 3.33}, "bonded_neighbours_Å": {"Si49": "Si48 2.34, Si41 2.36, Si52 2.37, Ta73 2.75", "Ta73": "Cl74 2.30, Cl77 2.32, Cl75 2.34, Cl76 2.34, Cl78 2.39, Si49 2.75", "Cl74": "Ta73 2.30", "Cl76": "Ta73 2.34"}, "hirshfeld_charges_e": {"Si49": -0.1, "Cl74": -0.17, "Cl76": -0.17}, "gap_eV": {"r²SCAN+rVV10": 0.53, "HSE06-D3(BJ)": 0.83}, "dipole_e_Å": -0.67, "other_bonds_since_the_reactants": "Si49–Ta73 formed"}, {"state": "the path's start", "is": "no minimum, but the point from which DFT's free relaxation began, as the potential's search placed it", "energy_eV": -0.29, "lengths_Å": {"Ta73–Si50": 4.47, "Cl74–Si53": 4.37, "Ta73–Cl74": 2.28, "Si50–Si53": 2.34}}, {"state": "the path's end", "is": "a minimum", "energy_eV": -2.41, "lengths_Å": {"Ta73–Si50": 2.54, "Cl74–Si53": 2.08, "Ta73–Cl74": 4.4, "Si50–Si53": 2.44}, "bonded_neighbours_Å": {"Si50": "Si42 2.37, Si41 2.38, Si53 2.44, Ta73 2.54", "Si53": "Cl74 2.08, Si45 2.36, Si44 2.36, Si50 2.44", "Ta73": "Cl75 2.25, Cl77 2.26, Cl76 2.27, Cl78 2.63, Si50 2.54", "Cl74": "Si53 2.08"}, "hirshfeld_charges_e": {"Si50": -0.11, "Si53": 0.1, "Cl74": -0.11}, "gap_eV": {"r²SCAN+rVV10": 0.25, "HSE06-D3(BJ)": 0.53}, "dipole_e_Å": -0.06, "other_bonds_since_the_reactants": "Si55–Cl78 formed"}]}, "structures": {"about": "Positions in Å of the reacting groups and the atoms that hold them, with the vacuum along +z. The slab is periodic in its plane, so two bonded atoms may be printed a cell apart. The minima and saddles are r²SCAN+rVV10's.", "the path's start": "Si41 4.22 6.80 13.76; Si42 6.79 9.37 13.76; Si44 6.64 4.07 13.76; Si45 9.51 6.94 13.76; Si50 5.88 7.70 15.20; Si53 7.46 6.12 14.49; Si55 8.85 10.17 14.50; Ta73 6.26 8.43 19.60; Cl74 7.31 6.56 18.83; Cl75 6.08 8.61 21.84; Cl76 5.39 10.14 18.36; Cl77 4.22 7.34 19.44; Cl78 8.30 9.52 19.59", "the path's end": "Si41 4.19 6.77 13.71; Si42 6.91 9.42 13.57; Si44 6.67 4.12 13.74; Si45 9.50 6.95 13.73; Si50 6.04 7.66 14.91; Si53 7.74 5.90 14.88; Si55 8.76 10.18 14.78; Ta73 5.62 8.80 17.14; Cl74 8.28 5.32 16.80; Cl75 6.91 8.03 18.82; Cl76 4.38 10.70 16.98; Cl77 3.86 7.44 17.55; Cl78 7.63 10.45 16.75"}, "notes_on_the_results": {"doubts": ["Off the path, the search met a minimum at -2.28 eV in r²SCAN+rVV10, in which bonds have already changed (Ta73–Cl77 parted). So there may be an easier way, and no value counts from it."]}, "run_times": ["search for the step's paths with the learned potential PET-MAD and D3(BJ) (78 atoms): 2,514 s on 16 vCPUs (AMD EPYC).", "first guesses at the step's saddles with the learned potential PET-MAD and D3(BJ) (78 atoms): 255 s on 16 vCPUs (AMD EPYC).", "searches for saddles and their ends with a learned potential, and not DFT, 3 runs (78 atoms): 7 to 245 s each on one shared H100.", "turning groups about their bonds, with no energies: 2 s on 4 vCPUs (Intel Xeon).", "relaxations with a learned potential, and not DFT, 2 runs (78 atoms): 15 to 30 s each on one shared H100.", "checks of the proposed structures with the learned potential PET-MAD and D3(BJ), 2 runs (78 atoms): 28 to 275 s each on 8 vCPUs (AMD EPYC).", "r²SCAN+rVV10 relaxation in VASP, with the learned potential PET-MAD choosing the steps, 7 runs (72 to 78 atoms): 264 to 1,753 s each on 32 vCPUs (AMD EPYC, Intel Xeon).", "r²SCAN+rVV10 single point in VASP, after a rough start in RPBE, 9 runs (72 to 78 atoms): 548 to 2,711 s each on 32 vCPUs (AMD EPYC, Intel Xeon).", "r²SCAN+rVV10 relaxation of a molecule in VASP, with the learned potential PET-MAD choosing the steps (6 atoms): 480 s on 8 vCPUs (AMD EPYC).", "r²SCAN+rVV10 single point of a molecule in VASP, after a rough start in RPBE (6 atoms): 684 s on 8 vCPUs (AMD EPYC).", "r²SCAN+rVV10 search for saddles and their ends in VASP, with the learned potential PET-MAD choosing the steps (78 atoms): 6,924 s on 32 vCPUs (AMD EPYC).", "search for the lowest product with the learned potential PET-MAD and D3(BJ) (78 atoms): 219 s on 16 vCPUs (AMD EPYC).", "rev-vdW-DF2 single point in VASP, after a rough start in RPBE, 4 runs (72 to 78 atoms): 652 to 2,213 s each on 16 vCPUs (AMD EPYC, Intel Xeon).", "RPBE single point in VASP, after a rough start in RPBE, 4 runs (72 to 78 atoms): 620 to 950 s each on 16 vCPUs (AMD EPYC, Intel Xeon).", "HSE06-D3(BJ) single point in VASP, after a rough start in RPBE, 4 runs (72 to 78 atoms): 1,452 to 11,384 s each on 32 vCPUs (AMD EPYC, Intel Xeon).", "rev-vdW-DF2 single point of a molecule in VASP, after a rough start in RPBE (6 atoms): 633 s on 8 vCPUs (AMD EPYC).", "RPBE single point of a molecule in VASP, after a rough start in RPBE (6 atoms): 224 s on 8 vCPUs (AMD EPYC).", "HSE06-D3(BJ) single point of a molecule in VASP, after a rough start in RPBE (6 atoms): 60 s on 8 vCPUs (Intel Xeon).", "r²SCAN+rVV10 force constants by finite differences in VASP, 3 runs (72 to 78 atoms): 1,862 to 5,868 s each on 32 vCPUs (AMD EPYC, Intel Xeon).", "r²SCAN+rVV10 force constants by finite differences in VASP (6 atoms): 2,970 s on 8 vCPUs (AMD EPYC)."]}